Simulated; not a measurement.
{"material": "amorphous Ga₂₄Sb₁₈Se₃₃Te₂₅", "nominal_atomic_percent": {"Ga": 24.0, "Sb": 18.0, "Se": 33.0, "Te": 25.0}, "how_its_cells_were_made": "A learned potential (a NEP) cooled 6 melts of about 100 atoms (starting temperature 1200 K) at 0.7 K/ps, under 0.3 GPa, and another, PET-MAD, annealed them. VASP, in r²SCAN+rVV10 without spin, then relaxed each glass's atoms and volume at 0 K. The melts were cooled under a load, which was chosen to bring six trial glasses near their measured densities. So fast a quench leaves more disorder than a real glass has, and the composition may really crystallise or unmix.", "cell": "Number 2 of 6. One cell's values scatter about the glass's.", "atoms_in_the_cell": {"Ga": 24, "Sb": 18, "Se": 33, "Te": 25}, "structure": {"method": "A learned potential's quench, last relaxed in r²SCAN+rVV10 by our DFT code.", "cubic_cell_side_angstrom": 14.505, "positions_angstrom": {"Ga": [[14.19, 2.49, 13.88], [11.14, 1.29, 8.86], [11.68, 7.16, 1.54], [2.22, 14.37, 12.38], [5.18, 7.63, 5.98], [2.38, 1.17, 1.5], [3.61, 12.74, 3.43], [8.48, 1.54, 1.89], [5.76, 10.86, 1.09], [3.55, 7.13, 10.57], [1.87, 4.16, 2.58], [9.97, 9.61, 8.44], [13.23, 9.91, 9.26], [2.9, 1.61, 5.2], [14.18, 6.62, 4.04], [6.58, 9.03, 9.12], [12.78, 9.94, 13.15], [1.98, 11.64, 0.46], [12.39, 6.33, 7.63], [13.8, 10.07, 2.51], [12.54, 1.04, 11.53], [3.01, 8.97, 3.07], [8.93, 6.39, 7.09], [2.6, 4.07, 13.22]], "Sb": [[11.28, 13.99, 0.04], [13.82, 2.83, 5.85], [6.77, 1.48, 7.59], [5.11, 1.59, 9.91], [6.97, 6.94, 2.24], [8.22, 8.21, 12.77], [6.72, 13.26, 4.45], [9.92, 5.86, 13.23], [12.14, 14.46, 2.81], [2.9, 14.25, 9.82], [2.1, 10.28, 10.78], [9.61, 0.9, 5.51], [9.11, 10.19, 0.12], [5.7, 4.83, 8.33], [8.6, 1.19, 11.93], [0.78, 2.89, 8.39], [1.83, 12.01, 6.9], [11.72, 10.0, 5.34]], "Se": [[9.3, 8.62, 6.34], [9.51, 5.97, 1.3], [11.74, 11.24, 7.85], [10.71, 4.84, 6.9], [3.47, 10.69, 4.62], [3.7, 2.51, 3.08], [4.93, 9.04, 10.91], [4.25, 7.07, 3.79], [12.64, 5.42, 2.79], [3.12, 12.26, 13.01], [3.24, 2.89, 7.15], [0.66, 0.87, 4.87], [14.06, 11.28, 0.41], [12.63, 2.83, 9.96], [13.92, 11.09, 11.26], [6.92, 11.18, 13.54], [5.39, 13.15, 1.87], [11.48, 9.37, 2.47], [4.2, 14.01, 5.44], [7.11, 1.24, 3.94], [8.73, 14.2, 0.35], [12.08, 0.65, 6.74], [1.65, 13.43, 2.19], [0.26, 2.38, 1.7], [0.77, 8.17, 2.47], [5.92, 9.67, 6.9], [0.41, 4.05, 12.32], [14.39, 0.15, 12.97], [10.7, 10.95, 12.66], [3.52, 9.76, 0.83], [8.29, 10.56, 9.78], [1.26, 4.95, 4.79], [13.35, 7.94, 5.95]], "Te": [[11.53, 2.26, 13.75], [2.83, 5.66, 0.73], [10.73, 2.38, 3.03], [7.22, 9.68, 2.92], [4.19, 4.73, 11.2], [8.77, 2.62, 9.27], [10.95, 13.76, 10.52], [1.09, 9.47, 8.11], [11.6, 7.86, 9.7], [3.66, 1.6, 13.75], [0.45, 14.01, 8.56], [3.55, 6.55, 7.85], [6.73, 3.27, 1.0], [0.2, 5.66, 8.58], [7.5, 3.87, 12.95], [7.69, 6.55, 9.49], [6.84, 5.45, 5.71], [7.92, 13.47, 7.28], [1.41, 7.8, 11.85], [6.01, 7.17, 14.14], [12.72, 7.36, 13.63], [4.16, 12.04, 8.7], [6.39, 14.06, 11.36], [10.05, 12.99, 4.12], [13.92, 11.7, 4.53]]}}, "density": {"method": "The volume that VASP's r²SCAN+rVV10 gave after the learned potential's quench.", "known_error": "It was about 4% under the measured density in 32 chalcogenide glasses and films.", "g_per_cm3": 5.26}, "thermal_conductivity": {"method": "Calculated by the harmonic theory of Allen and Feldman, in r²SCAN+rVV10 without spin, by our plane-wave PAW DFT code. That relaxed the cell's atoms again at its volume, to 0.003 eV/Å, and found its force constants by perturbation theory, at 420 eV and Γ. They were interpolated to 4×4×4 wavevectors, with the long-ranged forces of the Born charges. A mode's diffusivity sums its couplings to the others by the heat flux, and we gave that sum's delta function a Gaussian's standard deviation of 0.37 meV, which is four spacings of the lower half of the modes. The modes have Bose–Einstein statistics, and the structure is frozen at every temperature. Anharmonicity, the long free paths of sound waves, any electrons' heat and a film's interfaces are left out.", "known_error": "It usually reads low, and it failed its check on changes. For about 35 chalcogenide glasses and films at room temperature, it gave a median of about 0.75 of the measured value, and 0.6 to 1.15 for eight in ten. Most bulk selenides read about 0.7, as did Ge₂Sb₂Te₅, the best-measured film, while one laboratory's films and two Te-rich glasses mostly read high. It followed the changes among bulk Ge–Ga–Se glasses, but among like tellurides it did worse than assuming none. Other temperatures are unchecked, and many such glasses soften or crystallise below 600 K.", "at_300_k_w_per_m_k": 0.16, "along_x_y_and_z_at_300_k_w_per_m_k": [0.191, 0.127, 0.162], "by_temperature_w_per_m_k": {"100 K": 0.144, "150 K": 0.153, "200 K": 0.157, "250 K": 0.159, "300 K": 0.16, "400 K": 0.161, "500 K": 0.162, "600 K": 0.162}}, "dielectric_response": {"method": "Perturbation theory in r²SCAN+rVV10 by our DFT code, on one shifted k-point, with the ions' part from the harmonic modes at Γ. One soft mode can dominate that part in a cell.", "known_error": "These weren't checked against measurements, and defect levels in a quenched cell's gap can inflate them. In 99 chalcogenide cells the electronic constant was a median 6% above that of a method in VASP, and the static one 9%. In this cell, the program warned that the k-points may be too few for this response.", "electronic_dielectric_constant": 10.6, "static_dielectric_constant": 25.1, "mean_born_charges_e": {"Ga": 2.56, "Sb": 2.61, "Se": -2.11, "Te": -1.55}}, "run_times": ["r²SCAN+rVV10 relaxation, perturbation theory with a field and Allen–Feldman sums in our DFT code (100 atoms): 3,528 s on 16 vCPUs (AMD EPYC)."]}